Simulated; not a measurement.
{"formula": "LaGa4Al", "space_group": "Cmcm", "property": "orbital make-up of the electronic states", "method": {"name": "r²SCAN, with Löwdin's projections of the states", "program": "our DFT code", "known_error": "In our tests on 61 crystals, our DFT code and VASP agreed within 0.05 eV on a centre and 1 point on a share nine times in ten, but another choice of orbitals often changes a share by 10 to 60% of itself, and typically moves a centre by 0.1 eV, or by 0.3 for an early metal's d and 0.7 for a metal's p."}, "notes": ["Our DFT code projects the states on free atoms' orbitals, made orthogonal by Löwdin's method, and our own script averages over energy, so counts and shares are approximate.", "A shell's centre is the mean energy of the middle 80% of its filled states, over all its element's atoms, and its marks are the means around their 10% and 90% points. Its count includes its share of the bonds, so a formally empty shell has one too.", "Energies are from the Fermi level, and states are counted down to −12 eV, or −17 for La 5d, Ga 4s, Ga 4p and Al 3p. A shell may have gaps between its marks, so its centre is a mean and needn't be a level. Weight in a distant band can pull a mark far out, and the centre too.", "Densities of states are of both spins, and are converged to about 5%, except beside narrow peaks and in dips. Those at the Fermi level are averaged over about 0.1 eV, so beside a steep edge they take in its tail.", "The rest of the states lies in shells that aren't named, such as most elements' outer s, or in no orbital, as between the atoms. Most metals' empty p shells aren't projected on, so their neighbours' counts and shares take in part of that weight.", "The d shell of La is wide enough to take in part of the neighbours' states, so its weight in the filled states and at the Fermi level can be too high.", "The f shell of La is empty in the free atom, so its count is mixed in from other states, and its weight in the filled states and at the Fermi level depends much on the projection."], "structure": {"cell": {"a": 4.452, "b": 16.625, "c": 6.56}, "sites": [["La", "4c", 0, 0.3869, 0.25], ["Ga", "4a", 0, 0, 0], ["Ga", "4c", 0, 0.569, 0.25], ["Ga", "8f", 0, 0.1725, 0.0565], ["Al", "4c", 0, 0.7246, 0.25]], "relaxed_in": "r²SCAN", "starting_structure": "a calculated one from the Alexandria database"}, "values": {"filled_shells": {"La 5d": {"electrons_per_atom": 2.3, "centre_eV": -2.79, "lower_mark_eV": -7.0, "upper_mark_eV": -0.5}, "La 4f": {"electrons_per_atom": 0.2, "centre_eV": -1.38, "lower_mark_eV": -4.5, "upper_mark_eV": -0.1}, "Ga 4s": {"electrons_per_atom": 1.1, "centre_eV": -5.9, "lower_mark_eV": -9.6, "upper_mark_eV": -1.5}, "Ga 4p": {"electrons_per_atom": 1.9, "centre_eV": -3.42, "lower_mark_eV": -8.1, "upper_mark_eV": -0.7}, "Al 3p": {"electrons_per_atom": 2.0, "centre_eV": -4.36, "lower_mark_eV": -8.9, "upper_mark_eV": -1.2}}, "states_at_the_fermi_level_per_eV_per_atom": 0.39, "mean_states_per_eV_per_atom_in_ranges_from_the_fermi_level": {"−1.5 to 0 eV": 0.38, "−0.3 to 0 eV": 0.41, "0 to 0.3 eV": 0.4, "0 to 1.5 eV": 0.5}, "shares_at_the_fermi_level_percent": {"Ga 4p": 46, "La 5d": 21, "Ga 4s": 14, "Al 3p": 7, "La 4f": 6, "the rest": 6}, "states_at_the_fermi_level_per_eV_per_atom_of_its_element": {"La 5d": 0.48, "La 4f": 0.15, "Ga 4s": 0.081, "Ga 4p": 0.27, "Al 3p": 0.15}}, "ground_state": {"method": "r²SCAN", "program": "our DFT code", "energy_above_hull_meV_per_atom": 119, "magnetic_order": "none"}, "notes_on_the_results": {"notes": ["Within 1.5 eV of the Fermi level the density of states, per eV and atom and averaged over about 0.1 eV, is highest (0.67) at +1.35 eV. Within 1.5 eV of the Fermi level it is lowest (0.30) at −0.85 eV."]}, "run_times": {"this_property": ["Our DFT code, r²SCAN single point with density of states (12 atoms, 384 k-points, 2,250-point k-mesh for the density of states): 70 s on 16 vCPUs (Intel Xeon)."]}}